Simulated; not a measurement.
{"formula": "K2PaNpO6", "space_group": "Fm-3m", "property": "orbital make-up of the electronic states", "method": {"name": "r²SCAN, with Löwdin's projections of the states", "program": "our DFT code", "known_error": "In our tests on 61 crystals, our DFT code and VASP agreed within 0.05 eV on a centre and 1 point on a share nine times in ten, but another choice of orbitals often changes a share by 10 to 60% of itself, and typically moves a centre by 0.1 eV, or by 0.3 for an early metal's d and 0.7 for a metal's p."}, "notes": ["Our DFT code projects the states on free atoms' orbitals, made orthogonal by Löwdin's method, and our own script averages over energy, so counts and shares are approximate.", "A shell's centre is the mean energy of the middle 80% of its filled states, over all its element's atoms, and its marks are the means around their 10% and 90% points. Its count includes its share of the bonds, so a formally empty shell has one too.", "What a shell has below the lowest energy that is counted, as in the 2s bands of N, O and F, is left out, so its count can be short.", "Energies are from the valence-band top, and states are counted down to −12 eV, or −17 for K 3p. A shell may have gaps between its marks, so its centre is a mean and needn't be a level. Weight in a distant band can pull a mark far out, and the centre too.", "In reality the 5f states of Pa and Np are much changed by spin–orbit coupling and by correlation, which are left out, so their figures are only a rough guide.", "The shares of the highest filled and the lowest empty state are means over any states that are degenerate with them. Those within 0.3 eV can differ, since a flatter band nearby can outweigh that state.", "The rest of the states lies in shells that aren't named, such as most elements' outer s, or in no orbital, as between the atoms. Most metals' empty p shells aren't projected on, so their neighbours' counts and shares take in part of that weight.", "The d shells of Pa and Np are wide enough to take in part of the neighbours' states, so their weight in the filled states can be too high.", "The remaining notes are on the crystal's structure and ground state.", "Few compounds of Pa have been made, so a missing competing phase is likelier than usual.", "A partly filled 5f shell has several states in r²SCAN, and a calculation can end in one that is up to 0.1 eV per atom above the lowest, with another gap and another ranking of the magnetic orders.", "The ground state's moments on neptunium are the spins alone, without the orbital moments that spin–orbit coupling brings. The real moments on neptunium, and their order, may be quite different, or they may vanish.", "r²SCAN puts the filled 5f levels of neptunium too high and the empty ones too low, so the real gap may be much wider than r²SCAN's, as it was by 1.5 to 2 eV in our tests of three dioxides.", "With spin–orbit coupling a gap in r²SCAN is usually too narrow, so it needn't be nearer the real one than the gap without.", "r²SCAN can choose the wrong magnetic order, or give one to a crystal that really has none."], "caution": "The crystal's structure or ground state is in some doubt; see the notes after the results.", "values": {"filled_shells": {"K 3p": {"electrons_per_atom": 6.0, "centre_eV": -13.72, "lower_mark_eV": -13.8, "upper_mark_eV": -13.7}, "Pa 6d": {"electrons_per_atom": 1.6, "centre_eV": -4.56, "lower_mark_eV": -5.5, "upper_mark_eV": -3.4}, "Pa 5f": {"electrons_per_atom": 1.5, "centre_eV": -3.43, "lower_mark_eV": -4.4, "upper_mark_eV": -2.3}, "Np 6d": {"electrons_per_atom": 1.5, "centre_eV": -4.54, "lower_mark_eV": -5.5, "upper_mark_eV": -3.5}, "Np 5f": {"electrons_per_atom": 3.6, "centre_eV": -1.98, "lower_mark_eV": -4.1, "upper_mark_eV": -0.2}, "O 2p": {"electrons_per_atom": 4.7, "centre_eV": -3.6, "lower_mark_eV": -5.1, "upper_mark_eV": -2.4}}, "shares_within_0.3_eV_of_the_valence_band_top_percent": {"Np 5f": 81, "O 2p": 14, "Pa 5f": 2, "Pa 6d": 1, "the rest": 1}, "shares_within_0.3_eV_of_the_conduction_band_bottom_percent": {"Np 5f": 82, "O 2p": 7, "Pa 5f": 7, "Pa 6d": 1, "the rest": 2}, "shares_of_the_highest_filled_state_percent": {"Np 5f": 75, "O 2p": 24, "the rest": 1}, "shares_of_the_lowest_empty_state_percent": {"Np 5f": 89, "Pa 6d": 5, "O 2p": 5, "the rest": 2}, "other_spins_edge_below_the_valence_band_top_eV": 1.7, "other_spins_edge_above_the_conduction_band_bottom_eV": 0.48, "top_and_bottom_have_opposite_spins": false}, "structure": {"cell": {"a": 8.634}, "sites": [["K", "8c", 0.25, 0.25, 0.25], ["Pa", "4a", 0, 0, 0], ["Np", "4b", 0.5, 0.5, 0.5], ["O", "24e", 0.2517, 0, 0]], "relaxed_in": "r²SCAN", "starting_structure": "a calculated one from the Alexandria database"}, "ground_state": {"method": "r²SCAN", "program": "our DFT code", "energy_above_hull_meV_per_atom": 19, "magnetic_order": "ferromagnetic", "kind_of_order_is_decided_in_this_method": false}, "notes_on_the_results": {"notes": ["The highest energy at which K 3p holds most of the states is −13.63 eV, and the next band begins 7.65 eV above that.", "The remaining notes are on the crystal's structure and ground state.", "The magnetic order is undecided, since the lowest states are too close to rank with confidence.", "The gap depends on the order: in r²SCAN and on the same k-points, another state, with opposed spins and no net moment, has a gap that is 0.17 eV wider.", "A distortion to a lower symmetry strains the crystal by up to 0.5%, which is averaged out in the structure that is given."]}, "run_times": {"this_property": ["Our DFT code, r²SCAN single point with density of states (10 atoms, 7×7×7 k-mesh, 13×13×13 k-mesh for the density of states, spin-polarised): 43 s on 16 vCPUs (Intel Xeon)."]}}